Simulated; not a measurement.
{"molecule": "CH3Cl", "what": "The cross section and rate for the ionisation of chloromethane by electrons, with its polarisability, in the gas", "formula": "CH3Cl", "about": "Each species is calculated as one molecule in vacuum, in its lowest form found. Molecules are chosen to fill series, and some have never been made.", "series": ["The ions of MH3Cl, in the gas", "The ions of CClX3, in the gas", "The ions of CH3X, in the gas", "The ions of CHₙCl, in the gas", "The ions of CH₄₋ₙClₙ, in the gas"], "method": {"structure": "The lowest form found of the neutral, a singlet, from starts that the learned potential OrbMol-v2 proposed. It was relaxed in ωB97X-D3(BJ), in PySCF.", "cross_section": "The binary-encounter-Bethe (BEB) model of Kim and Rudd (Phys. Rev. A 50, 3954), a formula with no fitted constant, on the binding and kinetic energies of Hartree–Fock orbitals from PySCF 2.15.1. Those are in def2-TZVP. The level with the largest share (95%) of the orbital that ωB97X-D3(BJ)'s ion lacks is moved to ωB97M-V's vertical ionisation energy, as is any that lies above that, and the others keep Hartree–Fock's energies, which are often too deep. The rates depend strongly on those levels, so they're rougher than the peak. It's the total over all the ions that a collision gives, but leaves out excitation followed by autoionisation. Orbitals of like energies are listed together. Atoms beyond Ne have that basis uncontracted, and SBKJC core potentials, after Huo and Kim (Chem. Phys. Lett. 319, 576). Ionisation from those cores is left out.", "on_G₀W₀'s_levels": "The same sum, on ωB97X-D3(BJ)'s orbitals in that basis, with their binding energies from PySCF's G₀W₀ (density-fitted, by analytic continuation), and with no level moved. Each estimates a band of the photoelectron spectrum, without spin–orbit coupling, though beyond about 20 eV a real band often breaks up into satellites. Levels that DFT puts deeper than 40 eV only keep DFT's energies, and are marked so. A level's make-up is Löwdin's, in the free atoms' orbitals.", "dipole_and_polarisability": "ωB97M-V without its VV10 term, in PySCF, with all electrons in x2c-TZVPPall and diffuse functions. The polarisability is the electronic part alone, from the dipole in small static fields."}, "checks_against_measurements": ["On 13 measured peak cross sections of main-group molecules (etchants, CO2 and halides of Si, Ga, Ge and Sn), BEB on Hartree–Fock's levels is off by a mean of 1.54 Å² (20.6%), and it misses the limits that were set beforehand (20% in values, 50% in their differences, and 85% of those with the right sign). Its mean signed error is -9.8%, and its largest is 3.71 Å². Its differences between related molecules are 38% off, and 10 of the 11 that are clearly not zero have the right sign. On those 13, BEB on G₀W₀'s levels is off by 22.7%, and misses the limits too. On 7 more (alcohols, oxides of nitrogen and C2H2), which are too few to judge, the two are off by 12.5% and 20.6%, or 16.1% and 19.5% with a rough value for SiMe4.", "The rates, and the cross sections away from the peak, aren't checked.", "On 240 measured photoelectron bands up to 20 eV, of 50 small closed-shell molecules with no metal (matched in order), G₀W₀ is off by a mean of 0.24 eV (1.6%) and at most 1.0 eV, which passes the limit of 3% that was set beforehand. On 58 measured first bands of closed shells, many with heavy atoms, G₀W₀ is off by a mean of 0.15 eV (1.3%) and at most 0.5 eV, which passes the limit of 3% that was set beforehand. Radicals' aren't checked.", "On 16 measured polarisabilities (of hydrides, halides, three metallocenes and OsO4), ωB97M-V is off by a mean of 0.31 Å³ (3.6%), which passes the limit of 6% that was set beforehand, as do its trends. Its mean signed error is -2.2%, and its largest is 0.93 Å³. Its differences between related molecules are 11% off, and 23 of the 23 that are clearly not zero have the right sign."], "vertical_ionisation_energy_eV": {"ωB97M-V": 11.26, "PBE0-D3(BJ)": 11.18, "r²SCAN-D4": 11.13, "B2GP-PLYP-D3(BJ)": 11.27, "CCSD(T)": 11.35}, "Hartree–Fock_orbitals_[binding_eV,kinetic_eV,electrons]": [[11.8, 25.3, 4, "moved to the ionisation energy"], [14.9, 27.0, 2], [16.8, 25.4, 4], [24.8, 30.1, 2], [30.7, 19.4, 2], [307.2, 436.0, 2]], "BEB_cross_section_Å²": {"12 eV": 0.164, "15 eV": 0.852, "20 eV": 2.28, "30 eV": 4.36, "50 eV": 6.05, "70 eV": 6.36, "100 eV": 6.13, "200 eV": 4.77, "500 eV": 2.74, "1000 eV": 1.65}, "its_peak": {"eV": 71, "Å²": 6.36}, "BEB_rate_coefficient_for_Maxwellian_electrons_m³_per_s": {"kT = 2 eV": {"value": 1.2e-16, "with_the_methods'_highest_and_lowest_ionisation_energies": [1.2e-16, 1.3e-16]}, "kT = 3 eV": {"value": 1.1e-15, "with_the_methods'_highest_and_lowest_ionisation_energies": [1.1e-15, 1.2e-15]}, "kT = 5 eV": {"value": 8e-15, "with_the_methods'_highest_and_lowest_ionisation_energies": [7.8e-15, 8.3e-15]}, "kT = 10 eV": {"value": 4.3e-14, "with_the_methods'_highest_and_lowest_ionisation_energies": [4.3e-14, 4.4e-14]}}, "on_G₀W₀'s_levels": {"G₀W₀_levels_[binding_eV,kinetic_eV,electrons,make-up]": [[11.4, 25.6, 4, "89% Cl 3p"], [14.5, 27.5, 2, "56% Cl 3p, 29% C 2p"], [15.9, 25.7, 4, "56% C 2p, 30% H 1s"], [22.3, 30.9, 2, "32% C 2s, 28% H 1s"], [26.8, 19.9, 2, "60% Cl 3s, 20% C 2s"], [281.0, 435.6, 2, "99% C 1s", "DFT's"]], "BEB_cross_section_Å²": {"12 eV": 0.122, "15 eV": 0.806, "20 eV": 2.35, "30 eV": 4.57, "50 eV": 6.34, "70 eV": 6.65, "100 eV": 6.4, "200 eV": 4.96, "500 eV": 2.85, "1000 eV": 1.71}, "its_peak": {"eV": 70, "Å²": 6.65}, "BEB_rate_coefficient_for_Maxwellian_electrons_m³_per_s": {"kT = 2 eV": 1.1e-16, "kT = 3 eV": 1.1e-15, "kT = 5 eV": 8.1e-15, "kT = 10 eV": 4.5e-14}, "agreement": "Its first level, at 11.43 eV, is 1% above ωB97M-V's vertical ionisation energy without its spin–orbit shift. Its peak is 5% above that on Hartree–Fock's levels, and its rate at kT = 3 eV is 2% below theirs."}, "in_ωB97M-V": {"dipole_moment_D": 1.89, "mean_polarisability_Å³": 4.44}, "atoms_in_ωB97X-D3(BJ)_Å": "C 0.000 0.000 0.000; H 0.009 0.835 -0.697; H -0.665 0.211 0.834; H 1.006 -0.202 0.361; Cl -0.598 -1.442 -0.850", "run_times": ["ωB97X-D3(BJ) relaxations of a neutral species, with its vibrations, and its single points in four functionals and with spin–orbit coupling, and its ions at that structure, its Hartree–Fock orbitals and its dipole in small fields, in PySCF (5 atoms): 65 s on 4 vCPUs (AMD EPYC).", "ωB97X-D3(BJ) single points of a neutral and its cation, with the neutral's Hartree–Fock orbitals and G0W0 levels, in PySCF (5 atoms): 14 s on 4 vCPUs (AMD EPYC)."]}